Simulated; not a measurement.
{"subject": "Diffusion of La along the coincidence interface of Cu(111) with Si-terminated 3C-SiC(111)", "series": ["Solutes and the host's own atoms diffusing along the coincidence interface of Cu(111) with Si-terminated 3C-SiC(111), in which the moving element changes", "Diffusion of La along interfaces of Cu (fcc), in which the liner or cap changes"], "method": "Plane-wave PAW r²SCAN, at a cutoff of 450 eV, with no spin–orbit coupling, zero-point energy, tunnelling or entropy. The periodic cell has 163 sites and one defect, 9.1 Å from its images. Its size is fixed, as are the atoms at its second interface, 14.4 Å away through the Cu and 10.3 Å on the other side. The perfect crystal's cell has 108 sites, and meshes that are about as dense. A learned potential proposed the defect's forms and the hops between them, some of several atoms at once, from 4.5 Å into the Cu, where heights are negative, to 1.0 Å beyond the interface. The guest wasn't tried on the sites of the SiC or inside that, where it may lie lower. An optimiser of ours then relaxed on r²SCAN's forces the forms that might be lowest, and the forms and saddles of the lowest routes, aiming at 0.03 eV/Å, on 6 k-points and with a Gaussian smearing of 0.25 eV. Those runs had no spin. For some lesser hop it found only a path that stays under the route's top, and no saddle. Hops in which atoms pass from site to site in a ring round the cell were left out. Each relaxed hop was traced from end to end, in steps that move no atom by more than about 1 Å, so a short one may have no points but its ends and its top. No frequencies were calculated. Each energy is a single point on 34 k-points, with a search for lower electronic states, extrapolated from a smearing of 0.15 eV. There the program solves a few k-points and interpolates to the rest, and the search's trials take a coarser mesh. The other methods are such single points on r²SCAN's deciding structures, on 34 k-points, scaled to their own volume of Cu: PBEsol (390 eV, lengths × 0.9964) and RPBE (390 eV, lengths × 1.0269). Lengths, charges and moments are r²SCAN's. A route is a chain of hops that carries La on without end, at least partly along the named direction, and its migration barrier is its highest point over that defect's lowest form. A guest and its vacancy or extra atom travel together, within about half the cell's width, so routes on which they part are left out. Each activation energy counts from the lowest state in its own cell, so where the interface binds the mover it can have a higher one than the crystal and still carry more. An activation energy adds the cost of forming that defect from the lowest state of La in the same cell, with the host's atoms taken from or given to the perfect crystal.", "known_errors": "In random cases without a gap, a second search, twice as hard and on another potential, changed the easiest direction's value by 0.03 eV on average (2% of the mean value), and by over 0.1 eV in 4 of 32, and the other direction's by 0.02 eV on average (1% of the mean value), and by over 0.1 eV in 3 of 32. In tests, mostly of metals' grain boundaries, a new search in a cell of about twice the area changed the easiest direction's value by 0.15 eV on average (8% of the mean value), and by over 0.1 eV in 7 of 12, and the other direction's by 0.13 eV on average (6% of the mean value), and by over 0.1 eV in 3 of 11. One ordered boundary or interface at 0 K isn't a real one, which is more disordered and has many routes.", "lab_check": "This sort missed its lab check, of activation energies along wires' interfaces. Differences between liners or caps were off by 0.39 eV, or 128% of their measured size. Real liners and caps are often amorphous, and ours are crystals.", "clean_interface": {"method": "r²SCAN", "surface_cells_of_wire_and_partner": [13, 9], "angle_between_their_shortest_lattice_vectors_deg": 13.9, "wire_strain_percent": 0, "partner_principal_strains_percent": [-1.4, -1.4], "wire_thickness_A": 14.4, "partner_thickness_A": 10.3, "wire_atoms_in_a_full_layer": 13, "wire_atoms_added_at_the_interface": 0, "wires_outer_layers": [{"atoms": 13, "spacing_from_the_partners_first_layer_A": 2.2}], "pairs_across_the_interface": {"Cu-C": {"shortest_A": 2.81}, "Cu-Si": {"shortest_A": 2.33, "within_2.92_A": {"pairs_per_nm2": 26.4, "mean_A": 2.55}}}, "work_of_separation_J_m2": 3.3, "work_of_parting_one_layer_within_the_wire_J_m2": 2.95, "found_by": "learned potentials' searches over translations and the number of the wire's atoms, with the lowest forms relaxed in r²SCAN. The orientation and termination were chosen, and the interface was kept sharp."}, "doubts": ["Some of these results are doubtful; see the notes after them."], "in_the_perfect_crystal": [{"defect": "La on a site", "searched": {"PET-MAD": {"starts": 5, "forms": 1}, "r²SCAN": {"forms": 1}}, "forms": [{"form": "A", "La": {"neighbours_A": {"Cu": [2.72, 2.72, 2.72, 2.72, 2.72, 2.72, 2.72, 2.72, 2.72, 2.72, 2.72, 2.73]}, "next_atom_beyond_those_A": 3.56, "Voronoi_volume_A3": 14.3, "from_the_nearest_Cu_site_A": 0.0, "Bader_charge_e": 1.11}, "over_the_lowest_form_eV": {"r²SCAN": 0.0}}], "lowest_form_over_the_lowest_state_of_La_here_eV": {"r²SCAN": 0.19, "PBEsol": 0.05, "RPBE": 0.14}}, {"defect": "La in place of Cu, with one Cu vacancy", "searched": {"PET-MAD": {"starts": 20, "forms": 6, "paths": 8}, "r²SCAN": {"forms": 2, "paths": 1}}, "forms": [{"form": "A", "La": {"neighbours_A": {"Cu": [2.58, 2.58, 2.58, 2.58, 2.91, 2.91, 2.91, 2.91]}, "next_atom_beyond_those_A": 3.31, "Voronoi_volume_A3": 17.0, "from_the_nearest_Cu_site_A": 1.26, "Bader_charge_e": 1.3}, "emptiest_Cu_site_before_it_was_emptied": {"neighbours_A": {"Cu": [2.53, 2.53, 2.53, 2.53, 2.53, 2.53, 2.53, 2.53, 2.53, 2.53, 2.53, 2.53]}, "next_atom_beyond_those_A": 3.58, "Voronoi_volume_A3": 11.4}, "nearest_atom_to_that_site_now_A": 1.27, "La_to_that_A": 1.27, "over_the_lowest_form_eV": {"r²SCAN": 0.0}}, {"form": "B", "La": {"neighbours_A": {"Cu": [2.71, 2.71, 2.72, 2.72, 2.72, 2.73, 2.73, 2.74, 2.74, 2.74, 2.75, 2.75]}, "next_atom_beyond_those_A": 3.54, "Voronoi_volume_A3": 14.4, "from_the_nearest_Cu_site_A": 0.04, "Bader_charge_e": 1.12}, "emptiest_Cu_site_before_it_was_emptied": {"neighbours_A": {"Cu": [2.53, 2.53, 2.53, 2.53, 2.53, 2.53, 2.53, 2.53, 2.53, 2.53, 2.53, 2.53]}, "next_atom_beyond_those_A": 3.58, "Voronoi_volume_A3": 11.4}, "nearest_atom_to_that_site_now_A": 2.31, "La_to_that_A": 4.34, "over_the_lowest_form_eV": {"r²SCAN": 1.26}}], "lowest_form_over_the_lowest_state_of_La_here_eV": {"r²SCAN": 0.0, "PBEsol": 0.0, "RPBE": 0.0}, "main_hops": [{"hop": 1, "between_forms": ["A", "B"], "atoms_that_move_A": [["Cu", 2.3], ["La", 1.23]], "La_at_the_top": {"neighbours_A": {"Cu": [2.66, 2.66, 2.68, 2.71, 2.72, 2.74, 2.79, 2.79, 2.8, 2.81, 2.81, 2.86]}, "next_atom_beyond_those_A": 3.36, "Voronoi_volume_A3": 14.7, "Bader_charge_e": 1.16}, "top_over_its_two_ends_eV": {"r²SCAN": [1.33, 0.06]}, "top_over_the_lowest_form_eV": {"r²SCAN": 1.33}}], "lowest_route_in_any_direction": {"hops_in_a_repeat": 4, "repeat_A": 2.53, "highest_hop": 1, "migration_barrier_eV": {"r²SCAN": 1.33, "PBEsol": 1.3, "RPBE": 1.12}}}, {"defect": "La as an interstitial, or on a site beside an interstitial Cu atom", "not_calculated": "The learned potential put this defect's forms, and any routes that it found, over 1 eV above another's."}], "at_the_interface": [{"defect": "La on a site", "searched": {"PET-MAD": {"starts": 26, "forms": 10}, "r²SCAN": {"forms": 3}}, "forms": [{"form": "A", "La": {"height_A": -2.87, "neighbours_A": {"Cu": [2.69, 2.7, 2.71, 2.72, 2.74, 2.76, 2.77, 2.78, 2.83, 2.9, 2.92, 2.93, 3.24, 3.39, 3.39]}, "next_atom_beyond_those_A": 3.76, "Voronoi_volume_A3": 15.1, "from_the_nearest_Cu_site_A": 0.31, "Bader_charge_e": 1.2}, "over_the_lowest_form_eV": {"r²SCAN": 0.0}}, {"form": "B", "La": {"height_A": -1.19, "neighbours_A": {"Cu": [2.66, 2.67, 2.71, 2.72, 2.72, 2.76, 2.76, 2.77, 2.8], "C": [2.86], "Si": [2.93, 2.97, 3.09]}, "next_atom_beyond_those_A": 3.45, "Voronoi_volume_A3": 15.1, "from_the_nearest_Cu_site_A": 0.3, "Bader_charge_e": 1.17}, "over_the_lowest_form_eV": {"r²SCAN": 0.02}}]}, {"defect": "La in place of Cu, with one Cu vacancy", "searched": {"PET-MAD": {"starts": 240, "forms": 130, "paths": 395}, "r²SCAN": {"forms": 31, "paths": 21, "further_tops_looked_at": 31}}, "forms": [{"form": "A", "La": {"height_A": -2.08, "neighbours_A": {"Cu": [2.65, 2.66, 2.67, 2.73, 2.89, 2.91, 2.92, 2.94, 3.14, 3.15, 3.19]}, "next_atom_beyond_those_A": 3.43, "Voronoi_volume_A3": 18.0, "from_the_nearest_Cu_site_A": 1.19, "Bader_charge_e": 1.36}, "emptiest_Cu_site_before_it_was_emptied": {"height_A": -1.0, "neighbours_A": {"Cu": [2.47, 2.52, 2.52, 2.54, 2.56, 2.58, 2.6, 2.62, 2.62], "Si": [2.57, 2.69, 3.07], "C": [2.81]}, "next_atom_beyond_those_A": 3.63, "Voronoi_volume_A3": 12.4}, "nearest_atom_to_that_site_now_A": 1.47, "La_to_that_A": 1.47, "over_the_lowest_form_eV": {"r²SCAN": 0.0}}, {"form": "B", "La": {"height_A": -2.99, "neighbours_A": {"Cu": [2.55, 2.6, 2.66, 2.69, 2.96, 3.02, 3.04, 3.1, 3.16, 3.21]}, "next_atom_beyond_those_A": 3.23, "Voronoi_volume_A3": 17.8, "from_the_nearest_Cu_site_A": 1.17, "Bader_charge_e": 1.38}, "emptiest_Cu_site_before_it_was_emptied": {"height_A": -3.18, "neighbours_A": {"Cu": [2.49, 2.51, 2.52, 2.52, 2.52, 2.53, 2.53, 2.54, 2.54, 2.55, 2.57, 2.62]}, "next_atom_beyond_those_A": 3.51, "Voronoi_volume_A3": 11.5}, "nearest_atom_to_that_site_now_A": 1.37, "La_to_that_A": 1.37, "over_the_lowest_form_eV": {"r²SCAN": 0.01}}, {"form": "C", "La": {"height_A": -2.98, "neighbours_A": {"Cu": [2.53, 2.6, 2.68, 2.71, 2.96, 2.99, 3.01, 3.05, 3.2]}, "next_atom_beyond_those_A": 3.24, "Voronoi_volume_A3": 17.8, "from_the_nearest_Cu_site_A": 1.13, "Bader_charge_e": 1.37}, "emptiest_Cu_site_before_it_was_emptied": {"height_A": -3.16, "neighbours_A": {"Cu": [2.51, 2.52, 2.52, 2.52, 2.52, 2.52, 2.53, 2.55, 2.55, 2.56, 2.6, 2.62]}, "next_atom_beyond_those_A": 3.48, "Voronoi_volume_A3": 11.6}, "nearest_atom_to_that_site_now_A": 1.45, "La_to_that_A": 1.45, "over_the_lowest_form_eV": {"r²SCAN": 0.1}}, {"form": "D", "La": {"height_A": -1.17, "neighbours_A": {"Cu": [2.55, 2.64, 2.65, 2.74, 2.88, 3.01, 3.07, 3.14], "Si": [2.83, 3.02, 3.19], "C": [2.87]}, "next_atom_beyond_those_A": 3.32, "Voronoi_volume_A3": 17.8, "from_the_nearest_Cu_site_A": 0.84, "Bader_charge_e": 1.29}, "emptiest_Cu_site_before_it_was_emptied": {"height_A": -1.07, "neighbours_A": {"Cu": [2.47, 2.51, 2.51, 2.54, 2.55, 2.56, 2.57, 2.57, 2.58], "Si": [2.6, 2.74]}, "next_atom_beyond_those_A": 3.11, "Voronoi_volume_A3": 12.4}, "nearest_atom_to_that_site_now_A": 1.83, "La_to_that_A": 1.83, "over_the_lowest_form_eV": {"r²SCAN": 0.48}}, {"form": "E", "La": {"height_A": -0.99, "neighbours_A": {"Cu": [2.7, 2.74, 2.76, 2.76, 2.8, 2.82, 2.88, 2.97, 2.98, 3.39], "Si": [2.75, 2.87, 3.1], "C": [3.01, 3.32]}, "next_atom_beyond_those_A": 3.53, "Voronoi_volume_A3": 16.0, "from_the_nearest_Cu_site_A": 0.34, "Bader_charge_e": 1.2}, "emptiest_Cu_site_before_it_was_emptied": {"height_A": -1.16, "neighbours_A": {"Si": [2.39], "Cu": [2.47, 2.49, 2.52, 2.52, 2.53, 2.54, 2.54, 2.55, 2.57]}, "next_atom_beyond_those_A": 3.22, "Voronoi_volume_A3": 12.3}, "nearest_atom_to_that_site_now_A": 1.73, "La_to_that_A": 4.69, "host_atoms_well_off_their_sites": 1, "over_the_lowest_form_eV": {"r²SCAN": 1.4}}], "lowest_form_over_the_lowest_state_of_La_here_eV": {"r²SCAN": 0.0, "PBEsol": 0.0, "RPBE": 0.0}, "main_hops": [{"hop": 1, "between_forms": ["D", "E"], "atoms_that_move_A": [["Cu", 2.16], ["La", 2.12], ["Cu", 1.03]], "La_at_the_top": {"height_A": -0.98, "neighbours_A": {"Cu": [2.68, 2.75, 2.78, 2.79, 2.81, 2.81, 2.83, 2.87, 2.93], "Si": [2.78, 2.83, 3.06], "C": [3.02, 3.34]}, "next_atom_beyond_those_A": 3.43, "Voronoi_volume_A3": 15.9, "Bader_charge_e": 1.21}, "top_over_its_two_ends_eV": {"r²SCAN": [0.92, 0.01]}, "top_over_the_lowest_form_eV": {"r²SCAN": 1.41}}, {"hop": 2, "between_forms": ["one that isn't listed", "one that isn't listed"], "atoms_that_move_A": [["Cu", 2.49], ["Cu", 2.05], ["La", 1.46]], "La_at_the_top": {"height_A": -1.16, "neighbours_A": {"Cu": [2.66, 2.7, 2.73, 2.82, 2.82, 2.84, 2.85, 2.87, 2.89, 3.28], "Si": [2.84, 2.98, 3.25], "C": [2.88]}, "next_atom_beyond_those_A": 3.66, "Voronoi_volume_A3": 16.0, "Bader_charge_e": 1.22}, "top_over_the_lowest_form_eV": {"r²SCAN": 1.43}}, {"hop": 3, "between_forms": ["D", "one that isn't listed"], "atoms_that_move_A": [["Cu", 2.77], ["La", 2.7], ["Cu", 2.56]], "La_at_the_top": {"height_A": -1.09, "neighbours_A": {"Cu": [2.69, 2.72, 2.74, 2.74, 2.78, 2.79, 2.81, 3.07, 3.08], "Si": [2.84, 2.86], "C": [2.93]}, "next_atom_beyond_those_A": 3.4, "Voronoi_volume_A3": 16.3, "Bader_charge_e": 1.24}, "top_over_the_lowest_form_eV": {"r²SCAN": 1.44}}, {"hop": 4, "between_forms": ["D", "E"], "atoms_that_move_A": [["Cu", 2.19], ["La", 1.01]], "La_at_the_top": {"height_A": -1.11, "neighbours_A": {"Cu": [2.58, 2.7, 2.73, 2.82, 2.83, 2.86, 2.92, 2.93, 2.95], "Si": [2.84, 2.85], "C": [2.93]}, "next_atom_beyond_those_A": 3.34, "Voronoi_volume_A3": 16.1, "Bader_charge_e": 1.22}, "top_over_its_two_ends_eV": {"r²SCAN": [1.0, 0.09]}, "top_over_the_lowest_form_eV": {"r²SCAN": 1.49}}], "lowest_route_along_[-101]": {"hops_in_a_repeat": 14, "repeat_A": {"[-101]": 6.32, "[1-21]": 6.57}, "highest_hop": 4, "migration_barrier_eV": {"r²SCAN": 1.49, "PBEsol": 1.45, "RPBE": 1.28}}, "lowest_route_along_[1-21]": {"hops_in_a_repeat": 14, "repeat_A": {"[-101]": 6.32, "[1-21]": 6.57}, "highest_hop": 4, "migration_barrier_eV": {"r²SCAN": 1.49, "PBEsol": 1.45, "RPBE": 1.28}}}, {"defect": "La as an interstitial, or on a site beside an interstitial Cu atom", "not_calculated": "The learned potential put this defect's forms, and any routes that it found, over 1 eV above another's."}], "result": {"in the perfect crystal": {"carried_in_r²SCAN_by": "La in place of Cu, with one Cu vacancy", "activation_energy_eV": {"r²SCAN": 1.33, "PBEsol": 1.3, "RPBE": 1.12}}, "along [-101]": {"carried_in_r²SCAN_by": "La in place of Cu, with one Cu vacancy", "activation_energy_eV": {"r²SCAN": 1.49, "PBEsol": 1.45, "RPBE": 1.28}}, "along [1-21]": {"carried_in_r²SCAN_by": "La in place of Cu, with one Cu vacancy", "activation_energy_eV": {"r²SCAN": 1.49, "PBEsol": 1.45, "RPBE": 1.28}}, "segregation_energy_eV_negative_if_bound": {"r²SCAN": -0.96, "PBEsol": -0.88, "RPBE": -0.98}, "easiest_top_over_the_lowest_state_in_the_perfect_crystal_eV": {"r²SCAN": 0.53, "PBEsol": 0.57, "RPBE": 0.3}, "easiest_direction_less_the_perfect_crystal_eV": {"r²SCAN": 0.16, "PBEsol": 0.15, "RPBE": 0.16}, "agreement": "The methods agree on the sign. In r²SCAN, PBEsol and RPBE the activation energy is higher along the interface. They span 0.01 eV, or 6% of the largest.", "with_the_segregation_energy_counted": {"about": "That difference plus the segregation energy is the change in the activation energy of the flux of La, while it's dilute and in equilibrium with the perfect crystal. A strongly bound one soon fills its sites, and then gains less.", "easiest_direction_less_the_perfect_crystal_eV": {"r²SCAN": -0.8, "PBEsol": -0.73, "RPBE": -0.82}, "agreement": "The methods agree on the sign. In r²SCAN, PBEsol and RPBE that flux has a lower activation energy along the interface. They span 0.09 eV, or 11% of the largest."}, "log10_rates": {"about": "The common logarithm of (kT/h) exp(−E/kT), per second, with that activation energy as E. The prefactor is assumed, and entropies and correlation are left out, so it may be off by a few powers of ten.", "at_100_C": {"easiest direction": {"r²SCAN": -7.2, "PBEsol": -6.7, "RPBE": -4.4, "spread": 2.8}, "perfect crystal": {"r²SCAN": -5.1, "PBEsol": -4.7, "RPBE": -2.2, "spread": 2.9}}, "at_400_C": {"easiest direction": {"r²SCAN": 2.0, "PBEsol": 2.3, "RPBE": 3.6, "spread": 1.6}, "perfect crystal": {"r²SCAN": 3.2, "PBEsol": 3.4, "RPBE": 4.8, "spread": 1.6}}}}, "structures": {"of": "La in place of Cu, with one Cu vacancy, at the interface, relaxed in r²SCAN", "cell_A": [[8.8487, 2.1895, 0.0], [-6.3205, 6.5684, 0.0], [0.0, 0.0, 24.6907]], "interface_at_z_A": 12.35, "symbols": "Si Si Si Si Si Si Si Si Si C C C C C C C C C Cu Cu Cu Cu Cu Cu Cu Cu Cu Cu Cu Cu Cu Si Si Si Si Si Si Si Si Si C C C C C C C C C Si Si Si Si Si Si Si Si Si C C C C C C C C C Si Si Si Si Si Si Si Si Si C C C C C C C C C Cu Cu Cu Cu Cu Cu Cu Cu Cu Cu Cu Cu Cu Cu Cu Cu Cu Cu Cu Cu Cu Cu Cu Cu Cu Cu Cu Cu Cu Cu Cu Cu Cu Cu Cu Cu Cu Cu Cu Cu Cu Cu Cu Cu Cu Cu Cu Cu Cu Cu Cu Cu Cu Cu Cu Cu Cu Cu Cu Cu Cu Cu Cu Cu Cu Cu Cu Cu Cu Cu Cu Cu Cu Cu Cu Cu La", "lowest_form_A": [[-2.1, 2.19, 21.06], [-6.31, 6.56, 21.04], [0.85, 2.91, 21.06], [-4.21, 4.38, 21.06], [-3.35, 7.3, 21.06], [3.8, 3.65, 21.06], [-1.25, 5.11, 21.08], [5.92, 1.46, 21.06], [1.69, 5.83, 21.06], [-0.83, 3.4, 21.69], [1.28, 1.2, 21.67], [2.11, 4.13, 21.62], [-2.94, 5.59, 21.69], [4.23, 1.94, 21.62], [5.06, 4.87, 21.62], [0.01, 6.33, 21.69], [7.19, 2.69, 21.67], [2.94, 7.06, 21.67], [5.03, 4.46, 23.58], [3.69, 6.58, 23.55], [-6.31, 6.56, 23.5], [-1.25, 2.24, 23.5], [-2.57, 4.43, 23.49], [-3.74, 6.54, 23.5], [1.32, 2.08, 23.55], [-0.01, 4.31, 23.49], [-1.18, 6.58, 23.49], [3.9, 2.17, 23.58], [2.48, 4.3, 23.58], [1.23, 6.54, 23.5], [6.4, 2.28, 23.55], [2.94, 0.74, 13.4], [-1.26, 5.11, 13.44], [-0.43, 8.0, 13.5], [0.85, 2.95, 13.44], [1.69, 5.85, 13.45], [-6.31, 6.57, 13.46], [3.79, 3.68, 13.49], [-4.19, 4.42, 13.5], [6.78, 4.36, 13.53], [4.21, 1.96, 14.07], [0.0, 6.31, 14.14], [7.17, 2.66, 14.15], [2.11, 4.16, 14.14], [2.96, 7.06, 14.12], [1.26, 1.23, 14.1], [5.08, 4.89, 14.15], [-2.93, 5.62, 14.12], [-0.83, 3.41, 14.12], [-2.94, 5.61, 16.01], [-0.83, 3.41, 16.02], [0.01, 6.32, 16.02], [1.27, 1.23, 15.99], [2.12, 4.15, 16.02], [2.96, 7.06, 16.01], [4.22, 1.95, 16.0], [5.07, 4.88, 16.04], [7.18, 2.67, 16.03], [-1.68, 6.82, 16.64], [0.43, 4.62, 16.66], [1.27, 7.54, 16.64], [2.54, 2.44, 16.63], [3.38, 5.36, 16.65], [-4.63, 6.09, 16.63], [5.48, 3.16, 16.64], [-2.52, 3.91, 16.65], [-0.41, 1.7, 16.64], [-2.52, 3.9, 18.54], [-0.41, 1.7, 18.53], [0.43, 4.62, 18.55], [-4.63, 6.09, 18.52], [2.54, 2.43, 18.53], [3.38, 5.35, 18.54], [-1.67, 6.82, 18.54], [5.49, 3.16, 18.54], [1.27, 7.54, 18.53], [-1.25, 5.11, 19.17], [0.85, 2.91, 19.16], [1.69, 5.84, 19.16], [-3.36, 7.29, 19.15], [3.8, 3.65, 19.15], [-4.21, 4.39, 19.16], [-0.4, 8.03, 19.16], [-2.09, 2.19, 19.15], [-6.31, 6.57, 19.15], [6.32, 3.65, 0.9], [5.05, 5.85, 0.9], [-5.04, 5.84, 0.89], [-0.01, 1.44, 0.89], [-1.28, 3.64, 0.87], [-2.5, 5.84, 0.86], [2.56, 1.45, 0.9], [1.26, 3.61, 0.9], [0.02, 5.8, 0.87], [5.1, 1.44, 0.89], [3.8, 3.63, 0.91], [2.53, 5.81, 0.9], [1.29, 8.0, 0.89], [7.6, 2.89, 2.96], [-2.52, 2.89, 2.95], [-3.78, 5.09, 2.93], [1.27, 0.71, 2.94], [-0.0, 2.89, 2.94], [-1.26, 5.08, 2.92], [-2.5, 7.28, 2.93], [2.54, 2.89, 2.96], [1.27, 5.08, 2.94], [0.03, 7.27, 2.94], [5.08, 2.89, 2.97], [3.81, 5.08, 2.97], [2.55, 7.27, 2.95], [-2.52, 4.32, 4.97], [-3.77, 6.54, 4.97], [1.27, 2.15, 4.99], [-0.01, 4.35, 4.98], [-1.24, 6.54, 4.97], [3.82, 2.16, 5.0], [2.54, 4.34, 5.0], [1.29, 6.53, 5.0], [6.35, 2.16, 5.02], [5.08, 4.33, 5.03], [3.82, 6.52, 5.0], [-6.3, 6.53, 5.0], [-1.26, 2.15, 5.03], [-1.26, 3.58, 7.08], [-2.49, 5.74, 6.95], [2.58, 1.42, 7.0], [1.23, 3.61, 7.0], [0.01, 5.79, 7.04], [5.1, 1.43, 7.06], [3.81, 3.61, 7.1], [2.54, 5.79, 7.05], [1.3, 7.99, 7.06], [6.32, 3.59, 7.15], [5.07, 5.77, 7.09], [-5.01, 5.8, 7.03], [0.02, 1.41, 7.06], [-0.06, 2.84, 9.15], [-1.17, 5.04, 9.14], [-2.47, 7.05, 8.92], [2.37, 2.89, 8.99], [1.3, 5.01, 9.11], [0.14, 7.18, 9.1], [3.76, 5.14, 9.16], [2.6, 7.31, 9.09], [7.63, 2.86, 9.15], [-2.56, 2.9, 9.19], [-3.75, 5.05, 9.09], [1.38, 0.7, 9.06], [1.41, 2.24, 11.19], [0.15, 4.28, 11.28], [-0.96, 6.5, 11.29], [2.7, 4.36, 11.4], [1.54, 6.39, 11.13], [6.94, 1.94, 11.51], [5.17, 4.81, 11.82], [3.98, 6.72, 11.18], [-6.0, 6.65, 11.12], [-1.3, 2.14, 11.21], [-2.34, 4.53, 11.23], [-3.51, 6.75, 11.12], [4.69, 2.61, 10.27]], "top_of_the_easiest_route_A": [[-2.1, 2.19, 21.06], [-6.31, 6.56, 21.04], [0.85, 2.91, 21.06], [-4.21, 4.38, 21.06], [-3.35, 7.3, 21.06], [3.8, 3.65, 21.06], [-1.25, 5.11, 21.08], [5.92, 1.46, 21.06], [1.69, 5.83, 21.06], [-0.83, 3.4, 21.69], [1.28, 1.2, 21.67], [2.11, 4.13, 21.62], [-2.94, 5.59, 21.69], [4.23, 1.94, 21.62], [5.06, 4.87, 21.62], [0.01, 6.33, 21.69], [7.19, 2.69, 21.67], [2.94, 7.06, 21.67], [5.03, 4.46, 23.58], [3.69, 6.58, 23.55], [-6.31, 6.56, 23.5], [-1.25, 2.24, 23.5], [-2.57, 4.43, 23.49], [-3.74, 6.54, 23.5], [1.32, 2.08, 23.55], [-0.01, 4.31, 23.49], [-1.18, 6.58, 23.49], [3.9, 2.17, 23.58], [2.48, 4.3, 23.58], [1.23, 6.54, 23.5], [6.4, 2.28, 23.55], [2.96, 0.8, 13.47], [-1.35, 5.24, 13.54], [-0.42, 8.05, 13.46], [0.94, 2.88, 13.58], [1.69, 5.86, 13.45], [-6.3, 6.59, 13.45], [3.83, 3.7, 13.46], [-4.2, 4.41, 13.44], [6.78, 4.39, 13.42], [4.24, 1.99, 14.14], [0.01, 6.36, 14.14], [7.18, 2.7, 14.11], [2.14, 4.17, 14.14], [2.96, 7.07, 14.11], [1.28, 1.19, 14.19], [5.1, 4.91, 14.11], [-3.01, 5.67, 14.17], [-0.81, 3.47, 14.03], [-2.96, 5.63, 16.05], [-0.82, 3.44, 15.98], [0.02, 6.35, 16.03], [1.28, 1.22, 16.06], [2.13, 4.16, 16.03], [2.96, 7.07, 16.01], [4.23, 1.97, 16.03], [5.08, 4.89, 16.01], [7.18, 2.69, 16.0], [-1.67, 6.83, 16.65], [0.44, 4.64, 16.64], [1.28, 7.56, 16.64], [2.54, 2.45, 16.65], [3.4, 5.37, 16.64], [-4.64, 6.09, 16.67], [5.5, 3.19, 16.64], [-2.51, 3.92, 16.62], [-0.42, 1.73, 16.62], [-2.51, 3.91, 18.54], [-0.41, 1.72, 18.52], [0.43, 4.63, 18.54], [-4.63, 6.09, 18.55], [2.54, 2.44, 18.54], [3.39, 5.36, 18.54], [-1.67, 6.82, 18.55], [5.49, 3.18, 18.54], [1.28, 7.55, 18.53], [-1.25, 5.12, 19.17], [0.85, 2.92, 19.16], [1.69, 5.85, 19.15], [-3.36, 7.3, 19.16], [3.81, 3.66, 19.15], [-4.2, 4.39, 19.16], [-0.4, 8.04, 19.16], [-2.09, 2.2, 19.15], [-6.31, 6.58, 19.15], [6.31, 3.64, 0.9], [5.05, 5.84, 0.89], [-5.04, 5.83, 0.89], [-0.02, 1.42, 0.88], [-1.28, 3.62, 0.87], [-2.5, 5.83, 0.86], [2.56, 1.43, 0.9], [1.25, 3.59, 0.89], [0.02, 5.78, 0.86], [5.1, 1.43, 0.9], [3.8, 3.62, 0.91], [2.53, 5.79, 0.89], [1.28, 7.98, 0.89], [7.59, 2.86, 2.94], [-2.52, 2.87, 2.94], [-3.77, 5.07, 2.93], [1.27, 0.68, 2.93], [-0.0, 2.86, 2.93], [-1.25, 5.06, 2.93], [-2.5, 7.25, 2.95], [2.54, 2.85, 2.95], [1.27, 5.04, 2.93], [0.02, 7.23, 2.94], [5.07, 2.86, 2.96], [3.81, 5.06, 2.95], [2.54, 7.23, 2.92], [-2.51, 4.31, 5.0], [-3.78, 6.5, 4.99], [1.27, 2.1, 4.98], [0.01, 4.29, 4.98], [-1.24, 6.49, 5.01], [3.81, 2.1, 5.03], [2.55, 4.28, 4.98], [1.29, 6.47, 4.97], [6.32, 2.1, 5.01], [5.07, 4.3, 5.01], [3.83, 6.5, 4.97], [-6.31, 6.46, 4.96], [-1.27, 2.1, 4.99], [-1.25, 3.54, 7.03], [-2.54, 5.78, 7.03], [2.54, 1.36, 7.1], [1.3, 3.52, 7.01], [0.03, 5.72, 7.02], [5.07, 1.35, 7.12], [3.81, 3.53, 7.09], [2.59, 5.73, 6.98], [1.27, 7.88, 7.02], [6.32, 3.54, 7.07], [5.09, 5.73, 7.06], [-5.04, 5.73, 7.03], [0.0, 1.28, 6.96], [0.04, 2.66, 8.92], [-1.34, 5.07, 9.0], [-2.55, 7.2, 9.27], [2.53, 2.77, 9.21], [1.36, 4.96, 8.99], [0.02, 7.11, 9.13], [5.08, 2.8, 9.19], [3.86, 4.97, 9.1], [2.56, 7.14, 9.05], [7.6, 2.72, 9.05], [-2.47, 2.82, 9.16], [-3.8, 5.0, 9.1], [1.29, 0.58, 9.11], [1.58, 1.68, 11.43], [-1.28, 6.62, 11.36], [3.93, 2.16, 11.42], [2.79, 4.23, 11.24], [1.41, 6.39, 11.13], [6.37, 1.92, 11.16], [5.29, 4.35, 11.32], [-6.17, 6.33, 11.11], [-1.2, 1.68, 11.18], [-5.03, 4.19, 11.15], [-2.91, 4.99, 11.38], [-0.15, 4.04, 11.24]]}, "notes_on_the_results": {"doubts": ["For La in place of Cu, with one Cu vacancy, at the interface: in this narrow cell it can travel through its periodic image, by a closed row of displaced atoms or by leaving a part of itself behind, which is no lone defect's route. Such forms, and the hops whose proposed paths do so, were set aside. "]}, "run_times": ["search for forms and paths on the learned potential PET-MAD, 24 runs (107 to 163 atoms): 2 to 2,282 s each on 8 vCPUs (AMD EPYC, AMD EPYC 9755, Intel Xeon).", "search for forms and paths on the learned potential PET-MAD, 4 runs (162 to 164 atoms): 66 to 5,638 s each on 16 vCPUs (AMD EPYC 9755, Intel Xeon).", "force constants on the learned potential PET-MAD, from which DFT's optimiser starts, 15 runs (162 to 163 atoms): 52 to 463 s each on 8 vCPUs (AMD EPYC, AMD EPYC 9755, Intel Xeon).", "r²SCAN relaxations of forms, paths and saddles in the DFT code, 21 runs (162 to 163 atoms): 10 to 220 s each on one H100.", "r²SCAN single point, with a search for lower electronic states, in the DFT code, 15 runs (107 to 163 atoms): 35 to 53 s each on one H100.", "PBEsol stresses of the perfect crystal, for its lattice, in the DFT code (1 atoms): 4 s on 16 vCPUs (AMD EPYC).", "PBEsol single point, with a search for lower electronic states, in the DFT code, 6 runs (162 to 163 atoms): 25 to 40 s each on one H100.", "RPBE stresses of the perfect crystal, for its lattice, in the DFT code (1 atoms): 5 s on 16 vCPUs (AMD EPYC).", "RPBE single point, with a search for lower electronic states, in the DFT code, 6 runs (162 to 163 atoms): 25 to 31 s each on one H100.", "r²SCAN single point, with a search for lower electronic states, in the DFT code (163 atoms): 45 s on one H200.", "PBEsol single point, with a search for lower electronic states, in the DFT code (163 atoms): 28 s on one H200.", "RPBE single point, with a search for lower electronic states, in the DFT code (163 atoms): 33 s on one H200.", "r²SCAN relaxations of forms, paths and saddles in the DFT code, 4 runs (107 to 108 atoms): 243 to 534 s each on 8 vCPUs (AMD EPYC 9755).", "PBEsol single point, with a search for lower electronic states, in the DFT code, 4 runs (107 to 108 atoms): 364 to 958 s each on 8 vCPUs (AMD EPYC, AMD EPYC 9755).", "RPBE single point, with a search for lower electronic states, in the DFT code, 4 runs (107 to 108 atoms): 389 to 837 s each on 8 vCPUs (AMD EPYC, AMD EPYC 9755).", "r²SCAN single point, with a search for lower electronic states, in the DFT code (108 atoms): 371 s on 16 vCPUs (AMD EPYC)."]}